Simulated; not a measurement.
{"formula": "Pt6In2B", "space_group": "Fm-3m", "property": "plasma frequency and Fermi velocity", "method": {"name": "r²SCAN", "program": "The DFT code and BoltzTraP2 26.3.1", "known_error": "In our tests on 28 metals, its plasma frequencies missed the measured ones by 13% in the median and were mostly too high, most of all in the magnets Fe and FeSn, at 1.7 and 2.6 times the measured."}, "notes": ["BoltzTraP2 interpolated the bands from 72 irreducible k-points. The sums over the Fermi surface are at 300 K, without spin–orbit coupling. The plasma frequency is Drude's, unscreened. All electrons are taken to have one mean free path λ, which isn't calculated. Correlations that make electrons heavier are left out."], "structure": {"cell": {"a": 8.227}, "sites": [["Pt", "24e", 0.2557, 0, 0], ["In", "8c", 0.25, 0.25, 0.25], ["B", "4a", 0, 0, 0]], "relaxed_in": "r²SCAN", "starting_structure": "a calculated one from the Alexandria database"}, "values": {"plasma_frequency_eV": 3.58, "rms_fermi_velocity_1e5_m_per_s": 3.72, "resistivity_times_mean_free_path_1e-16_ohm_m2": 17.5}, "ground_state": {"method": "r²SCAN", "program": "dft", "energy_above_hull_meV_per_atom": 0, "magnetic_order": "none"}, "notes_on_the_results": {"notes": ["On their own k-mesh, these sums have 0.55 states per eV and atom at the Fermi level."]}, "run_times": {"this_property": ["r²SCAN single point with band energies, 2 runs (9 atoms, 7×7×7 k-mesh): 9 s (bands at 29 k-points) and 13 s (bands at 72 k-points) on 4 vCPUs (AMD EPYC).", "r²SCAN single point with band energies (9 atoms, 7×7×7 k-mesh, bands at 320 k-points): 12 s on 16 vCPUs (AMD EPYC).", "BoltzTraP2, band interpolation and Boltzmann transport, 2 runs (9 atoms, 4 bands): 9 s (29 irreducible k-points) and 9 s (72 irreducible k-points) on 4 vCPUs (AMD EPYC).", "Together these used 5.9 vCPU-minutes."]}}